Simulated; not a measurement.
{"material": "amorphous AlN on Si", "family": "amorphous insulators on silicon, germanium and other cubic channels", "design": {"channel": "Si", "host": "Al", "guest": null, "share": 0.2, "nitrogen": 1}, "what": "one periodic stack of amorphous AlN and Si(001), with two interfaces", "formula": "Al83N93OSi88", "method": "A stack is periodic, with two abrupt interfaces on Si(001), and has no native oxide, interlayer, hydrogen or fixed charge. The insulator has just enough extra anions to take the electrons of the faces' cut bonds. The insulator was melted and quenched between the faces by the learned potential PET-MAD, with every mass set to 25 u, under restraints that keep the channel whole, its back bonds free of anions, the anions apart and the film unpolarised. Then r²SCAN relaxed it for up to about eight steps at one k-point, with the channel's inner planes held, and lined up the two sides by the potentials at their atoms. The insulator's edges are medians over 6 cells of the glass alone, which PET-MAD quenched and r²SCAN relaxed. They are from PBE0 with 1/ε∞ of exact exchange, in one snapshot of PET-MAD's zero-point and 300 K vibrations. The channel's edges are HSE06's at r²SCAN's lattice, with the valence edge raised as spin–orbit coupling raises r²SCAN's. The code is our DFT code, but for the channel's lattice and spin–orbit shift and the glass's ε∞, which are VASP's.", "check_against_measurements": {"summary": "This method failed its check, against internal photoemission from one group on 12 channels and photoemission from seven groups on silicon. Between channels, a change in the insulator's conduction edge over the channel's valence edge was 0.68 eV off (root mean square), where 0.5 was allowed and predicting no change gives 0.70. A change of insulator was 0.69 eV off for electrons, against 0.64, and 0.87 for holes, against 0.92. Without silica, both were about twice as far off as predicting no change. Against internal photoemission, the conduction edges of insulators other than silica lay 0.5 eV too low on silicon, on average, and 0.5 eV too high on germanium. Barriers for holes were 0.7 eV too high on average, and Al₂O₃'s and HfO₂'s on silicon 0.9 to 2.3 eV too high. Nine of the alloy channels weren't compared, SiGe among them. The channel's gap, which the barrier for electrons subtracts, is unchecked, as are the density, the permittivity and the bonds.", "properties": {}}, "caveats": ["The potential feels no long-range field, and it sets where the ions near the interface end up, and so the interface's dipole. Melting eight pairs again in r²SCAN moved their mean barriers by up to 0.7 eV, and the standard errors leave that out.", "A stack has a gap if r²SCAN gives it over 0.3 eV at its one k-point. The others are averaged in, and the mean is unsound if they are the majority.", "By our own rule, a cell is partly crystallised if its cations' strongest Bragg peak is over half a perfect crystal's. Glassy ones have 0.15 to 0.4 of it, and some lie between.", "The hybrid's gaps of these glasses can miss those of real films by about 2 eV either way. Silica's is 9.9 eV against a measured 8.9 (Afanas'ev and Stesmans, 2000)."], "why_null": "On silicon, melts by this potential put the conduction edges of Al₂O₃, AlN and ZrO₂ 0.9 to 1.7 eV below those from internal photoemission, so such melts' barriers are left null where the cations are mostly Al or mostly Zr.", "against_photoemission": "In this design's mean, the insulator's conduction edge over the channel's valence edge is 1.86 eV below one group's measured value, and the barrier for holes is 0.30 eV below what follows from that group's gap of the insulator.", "this_stack": {"electron_barrier_ev": null, "hole_barrier_ev": null, "r2scan_gap_at_one_k_point_ev": 0.396}, "mean_of_all_stacks": {"electron_barrier_ev": null, "hole_barrier_ev": null, "percent_with_a_gap": 50.0}, "partly_crystallised": false, "strongest_bragg_peak_of_the_cations": 0.149, "mean_atom_of_the_channel_faces": {"bonds_to_insulator_anions": 1.812, "bonds_to_insulator_cations": 0.25, "bonds_along_the_face": 0.125, "share_with_under_four_bonds": 0.062}, "largest_force_left_ev_angstrom": 0.044, "quench_ps": 13.8, "structure_from_learned_potential": {"lattice_angstrom": [[10.88, 0.0, 0.0], [0.0, 10.88, 0.0], [0.0, 0.0, 32.944]], "sites_fractional": [["Si", 0.9655, 0.9854, 0.4177], ["Si", 0.2672, 0.276, 0.4122], ["Si", 0.022, 0.5396, 0.4221], ["Si", 0.2474, 0.7353, 0.41], ["Si", 0.5218, 0.0457, 0.4113], ["Si", 0.7004, 0.1993, 0.4101], ["Si", 0.4992, 0.4714, 0.414], ["Si", 0.7559, 0.7768, 0.4163], ["Si", 0.1135, 0.3833, 0.3758], ["Si", 0.3708, 0.1326, 0.3692], ["Si", 0.123, 0.8823, 0.3752], ["Si", 0.3865, 0.6195, 0.3712], ["Si", 0.628, 0.3658, 0.3691], ["Si", 0.8651, 0.1164, 0.3707], ["Si", 0.6181, 0.883, 0.3728], ["Si", 0.8723, 0.6302, 0.3761], ["Si", 0.9965, 0.2503, 0.3329], ["Si", 0.2472, 0.9995, 0.3311], ["Si", 0.9996, 0.7524, 0.3328], ["Si", 0.2486, 0.4976, 0.3319], ["Si", 0.4984, 0.251, 0.328], ["Si", 0.745, 0.9958, 0.3288], ["Si", 0.5018, 0.7516, 0.3307], ["Si", 0.7549, 0.5013, 0.3322], ["Si", 0.125, 0.125, 0.289], ["Si", 0.375, 0.375, 0.289], ["Si", 0.125, 0.625, 0.289], ["Si", 0.375, 0.875, 0.289], ["Si", 0.625, 0.125, 0.289], ["Si", 0.875, 0.375, 0.289], ["Si", 0.625, 0.625, 0.289], ["Si", 0.875, 0.875, 0.289], ["Si", 0.0, 0.0, 0.2477], ["Si", 0.25, 0.25, 0.2477], ["Si", 0.0, 0.5, 0.2477], ["Si", 0.25, 0.75, 0.2477], ["Si", 0.5, 0.0, 0.2477], ["Si", 0.75, 0.25, 0.2477], ["Si", 0.5, 0.5, 0.2477], ["Si", 0.75, 0.75, 0.2477], ["Si", 0.125, 0.375, 0.2064], ["Si", 0.375, 0.125, 0.2064], ["Si", 0.125, 0.875, 0.2064], ["Si", 0.375, 0.625, 0.2064], ["Si", 0.625, 0.375, 0.2064], ["Si", 0.875, 0.125, 0.2064], ["Si", 0.625, 0.875, 0.2064], ["Si", 0.875, 0.625, 0.2064], ["Si", 0.0, 0.25, 0.1651], ["Si", 0.25, 0.0, 0.1651], ["Si", 0.0, 0.75, 0.1651], ["Si", 0.25, 0.5, 0.1651], ["Si", 0.5, 0.25, 0.1651], ["Si", 0.75, 0.0, 0.1651], ["Si", 0.5, 0.75, 0.1651], ["Si", 0.75, 0.5, 0.1651], ["Si", 0.125, 0.125, 0.1238], ["Si", 0.375, 0.375, 0.1238], ["Si", 0.125, 0.625, 0.1238], ["Si", 0.375, 0.875, 0.1238], ["Si", 0.625, 0.125, 0.1238], ["Si", 0.875, 0.375, 0.1238], ["Si", 0.625, 0.625, 0.1238], ["Si", 0.875, 0.875, 0.1238], ["Si", 0.0068, 0.9954, 0.0856], ["Si", 0.2478, 0.2572, 0.0797], ["Si", 0.0014, 0.5011, 0.0825], ["Si", 0.2543, 0.7485, 0.0835], ["Si", 0.5057, 0.0014, 0.0795], ["Si", 0.753, 0.2458, 0.082], ["Si", 0.4952, 0.5043, 0.0808], ["Si", 0.7466, 0.7507, 0.0792], ["Si", 0.134, 0.3982, 0.0372], ["Si", 0.3715, 0.1265, 0.0384], ["Si", 0.1269, 0.8716, 0.0443], ["Si", 0.3811, 0.6422, 0.0382], ["Si", 0.6296, 0.3828, 0.0416], ["Si", 0.8945, 0.1213, 0.0443], ["Si", 0.6412, 0.8896, 0.0338], ["Si", 0.871, 0.6143, 0.0399], ["Si", 0.9866, 0.278, 0.0037], ["Si", 0.2559, 0.9807, 0.9992], ["Si", 0.006, 0.74, 0.0041], ["Si", 0.2359, 0.5587, 0.9911], ["Si", 0.5336, 0.2298, 0.0049], ["Si", 0.8273, 0.974, 0.9945], ["Si", 0.4826, 0.7935, 0.9955], ["Si", 0.7696, 0.471, 0.9932], ["Al", 0.0604, 0.2163, 0.6438], ["N", 0.8423, 0.3006, 0.9], ["N", 0.1863, 0.3368, 0.8171], ["N", 0.9364, 0.3107, 0.613], ["Al", 0.3197, 0.734, 0.8437], ["N", 0.0023, 0.1869, 0.7558], ["N", 0.968, 0.5188, 0.4705], ["N", 0.6876, 0.749, 0.463], ["Al", 0.3004, 0.4263, 0.9018], ["N", 0.7549, 0.5412, 0.7674], ["Al", 0.1545, 0.2053, 0.7806], ["N", 0.4602, 0.2517, 0.5055], ["Al", 0.673, 0.8407, 0.6265], ["N", 0.1077, 0.9174, 0.5758], ["N", 0.1555, 0.953, 0.7361], ["N", 0.1146, 0.3448, 0.6836], ["Al", 0.4658, 0.1973, 0.7687], ["Al", 0.4153, 0.8729, 0.4791], ["Al", 0.7489, 0.8506, 0.7123], ["N", 0.2315, 0.2324, 0.4622], ["N", 0.3924, 0.1086, 0.5863], ["Al", 0.2358, 0.1979, 0.8505], ["Al", 0.0181, 0.0632, 0.9367], ["Al", 0.8113, 0.6642, 0.5615], ["N", 0.7941, 0.6912, 0.6901], ["N", 0.9105, 0.8426, 0.978], ["N", 0.6466, 0.6254, 0.5431], ["Al", 0.1014, 0.4655, 0.8436], ["Al", 0.9331, 0.8871, 0.5715], ["N", 0.6114, 0.2585, 0.8807], ["Al", 0.8052, 0.8618, 0.4881], ["Al", 0.1042, 0.6087, 0.9223], ["Al", 0.9316, 0.8239, 0.7803], ["Al", 0.8693, 0.155, 0.7878], ["Al", 0.3456, 0.4185, 0.622], ["N", 0.9805, 0.5508, 0.6403], ["Al", 0.5352, 0.5722, 0.8446], ["N", 0.9513, 0.1308, 0.6788], ["Al", 0.4465, 0.7755, 0.7654], ["Al", 0.6363, 0.9603, 0.7779], ["Al", 0.4217, 0.8551, 0.6749], ["N", 0.0621, 0.234, 0.9602], ["Al", 0.7628, 0.2198, 0.8553], ["N", 0.059, 0.8187, 0.6644], ["Al", 0.351, 0.1225, 0.4864], ["Al", 0.8585, 0.6546, 0.8572], ["Al", 0.997, 0.0353, 0.7246], ["Al", 0.7765, 0.2168, 0.9499], ["N", 0.4484, 0.991, 0.8964], ["N", 0.1556, 0.0754, 0.8188], ["Al", 0.9303, 0.4061, 0.5085], ["N", 0.1188, 0.4481, 0.8988], ["N", 0.1882, 0.451, 0.5944], ["Al", 0.6805, 0.6891, 0.7832], ["N", 0.9451, 0.2406, 0.5213], ["N", 0.3548, 0.8709, 0.8065], ["N", 0.5443, 0.7432, 0.6503], ["Al", 0.4456, 0.0033, 0.8369], ["Al", 0.9718, 0.2855, 0.7107], ["N", 0.107, 0.6461, 0.9768], ["Al", 0.8434, 0.0442, 0.6478], ["N", 0.4206, 0.6196, 0.5783], ["Al", 0.1003, 0.15, 0.4888], ["N", 0.4117, 0.4495, 0.8511], ["Al", 0.5072, 0.4951, 0.7543], ["Al", 0.6422, 0.611, 0.6694], ["Al", 0.4301, 0.9429, 0.5841], ["N", 0.5157, 0.6268, 0.7907], ["N", 0.0961, 0.1812, 0.8878], ["N", 0.7181, 0.523, 0.9464], ["N", 0.922, 0.5255, 0.5499], ["N", 0.4112, 0.1677, 0.8231], ["N", 0.5287, 0.5261, 0.6994], ["N", 0.7892, 0.2999, 0.8015], ["N", 0.2192, 0.0539, 0.5173], ["N", 0.2448, 0.7819, 0.8955], ["N", 0.7325, 0.2404, 0.4595], ["N", 0.1806, 0.1024, 0.6296], ["N", 0.5597, 0.3341, 0.7491], ["Al", 0.8153, 0.4659, 0.8146], ["Al", 0.3115, 0.9218, 0.9252], ["N", 0.527, 0.7368, 0.9492], ["N", 0.3281, 0.4692, 0.746], ["Al", 0.2089, 0.8522, 0.5354], ["N", 0.9857, 0.0831, 0.4567], ["N", 0.5804, 0.4789, 0.4602], ["N", 0.4174, 0.0286, 0.6815], ["N", 0.0726, 0.822, 0.8158], ["N", 0.7113, 0.534, 0.8575], ["Al", 0.6426, 0.609, 0.4863], ["Al", 0.1385, 0.4973, 0.6523], ["N", 0.8635, 0.9448, 0.747], ["Al", 0.2637, 0.5597, 0.5539], ["N", 0.7064, 0.9632, 0.6691], ["N", 0.3281, 0.7604, 0.454], ["Al", 0.7699, 0.9122, 0.8481], ["Al", 0.2083, 0.1877, 0.9331], ["Al", 0.7291, 0.3737, 0.7506], ["Al", 0.7176, 0.4199, 0.9007], ["N", 0.9974, 0.9444, 0.8945], ["Al", 0.8727, 0.5832, 0.7274], ["N", 0.3065, 0.5448, 0.9424], ["Al", 0.5933, 0.3152, 0.4765], ["N", 0.3282, 0.853, 0.6253], ["N", 0.4496, 0.0181, 0.4567], ["Al", 0.0203, 0.0634, 0.855], ["Al", 0.6714, 0.6764, 0.931], ["Al", 0.5199, 0.3516, 0.6922], ["N", 0.1621, 0.6897, 0.5262], ["N", 0.7653, 0.0093, 0.5108], ["O", 0.6153, 0.2324, 0.6672], ["Al", 0.4962, 0.228, 0.5603], ["N", 0.6748, 0.2033, 0.574], ["N", 0.8678, 0.8738, 0.4341], ["Al", 0.5666, 0.5205, 0.5824], ["Al", 0.7034, 0.028, 0.5613], ["Al", 0.3811, 0.6882, 0.6263], ["N", 0.8506, 0.073, 0.8369], ["N", 0.3618, 0.8818, 0.9786], ["N", 0.3709, 0.3038, 0.6655], ["Al", 0.8522, 0.4358, 0.649], ["Al", 0.132, 0.7914, 0.714], ["N", 0.8585, 0.0371, 0.5922], ["N", 0.3456, 0.2527, 0.9048], ["N", 0.3904, 0.8543, 0.5345], ["Al", 0.2103, 0.071, 0.5735], ["N", 0.9623, 0.5432, 0.8253], ["Al", 0.5614, 0.8527, 0.886], ["Al", 0.1921, 0.9289, 0.7941], ["Al", 0.3625, 0.5915, 0.7056], ["N", 0.8481, 0.3361, 0.9855], ["N", 0.8084, 0.7702, 0.816], ["Al", 0.0135, 0.4561, 0.5907], ["N", 0.733, 0.8104, 0.8989], ["Al", 0.076, 0.6534, 0.7978], ["N", 0.2173, 0.6007, 0.8231], ["N", 0.692, 0.4787, 0.6278], ["N", 0.848, 0.4032, 0.7071], ["N", 0.8462, 0.0636, 0.952], ["N", 0.9749, 0.6965, 0.8976], ["Al", 0.0009, 0.6429, 0.5132], ["Al", 0.3885, 0.6796, 0.9212], ["Al", 0.0842, 0.8134, 0.8738], ["N", 0.5762, 0.0835, 0.7487], ["Al", 0.4682, 0.2928, 0.8553], ["N", 0.1958, 0.0267, 0.9515], ["Al", 0.2683, 0.3332, 0.7109], ["N", 0.8288, 0.7724, 0.6066], ["Al", 0.8453, 0.136, 0.4857], ["Al", 0.1594, 0.9039, 0.6292], ["N", 0.0136, 0.6897, 0.7461], ["Al", 0.2994, 0.4647, 0.8029], ["Al", 0.2912, 0.0466, 0.7198], ["N", 0.6081, 0.944, 0.8336], ["Al", 0.2415, 0.6311, 0.4787], ["N", 0.342, 0.7601, 0.7181], ["Al", 0.9269, 0.7137, 0.6497], ["Al", 0.6343, 0.3105, 0.6178], ["N", 0.2961, 0.565, 0.6558], ["Al", 0.348, 0.1434, 0.6413], ["N", 0.8969, 0.7747, 0.5264], ["N", 0.3862, 0.3709, 0.4268], ["Al", 0.865, 0.2065, 0.5732], ["N", 0.2987, 0.4978, 0.505], ["N", 0.595, 0.8983, 0.5799], ["N", 0.1473, 0.629, 0.4303], ["N", 0.6182, 0.8165, 0.7494], ["Al", 0.8931, 0.8357, 0.9221], ["Al", 0.3414, 0.362, 0.4818], ["N", 0.4716, 0.705, 0.8719], ["Al", 0.5088, 0.1527, 0.9153], ["Al", 0.5192, 0.7482, 0.5543], ["Al", 0.0113, 0.3147, 0.9116], ["Al", 0.5859, 0.0776, 0.6927], ["N", 0.4882, 0.37, 0.5921], ["N", 0.2929, 0.1953, 0.7448], ["N", 0.6008, 0.1875, 0.9618]]}, "structure_after_r2scan": {"lattice_angstrom": [[10.88, 0.0, 0.0], [0.0, 10.88, 0.0], [0.0, 0.0, 32.944]], "sites_fractional": [["Si", 0.9621, 0.9817, 0.4186], ["Si", 0.2663, 0.2705, 0.4129], ["Si", 0.02, 0.5352, 0.4228], ["Si", 0.2461, 0.7312, 0.4113], ["Si", 0.5217, 0.0428, 0.4126], ["Si", 0.6992, 0.1965, 0.4116], ["Si", 0.4961, 0.4674, 0.4158], ["Si", 0.752, 0.7733, 0.417], ["Si", 0.1136, 0.3796, 0.3761], ["Si", 0.3712, 0.1279, 0.3698], ["Si", 0.1214, 0.8803, 0.3758], ["Si", 0.3861, 0.6166, 0.3714], ["Si", 0.6284, 0.3637, 0.3701], ["Si", 0.8639, 0.1179, 0.3713], ["Si", 0.6155, 0.8816, 0.3732], ["Si", 0.8705, 0.6266, 0.3765], ["Si", 0.9962, 0.2492, 0.3328], ["Si", 0.2461, 0.9977, 0.3313], ["Si", 0.9982, 0.7502, 0.3335], ["Si", 0.2478, 0.4961, 0.3324], ["Si", 0.4973, 0.2498, 0.329], ["Si", 0.7449, 0.995, 0.3297], ["Si", 0.5005, 0.7498, 0.3309], ["Si", 0.7528, 0.4995, 0.3322], ["Si", 0.125, 0.125, 0.289], ["Si", 0.375, 0.375, 0.289], ["Si", 0.125, 0.625, 0.289], ["Si", 0.375, 0.875, 0.289], ["Si", 0.625, 0.125, 0.289], ["Si", 0.875, 0.375, 0.289], ["Si", 0.625, 0.625, 0.289], ["Si", 0.875, 0.875, 0.289], ["Si", 0.0, 0.0, 0.2477], ["Si", 0.25, 0.25, 0.2477], ["Si", 0.0, 0.5, 0.2477], ["Si", 0.25, 0.75, 0.2477], ["Si", 0.5, 0.0, 0.2477], ["Si", 0.75, 0.25, 0.2477], ["Si", 0.5, 0.5, 0.2477], ["Si", 0.75, 0.75, 0.2477], ["Si", 0.125, 0.375, 0.2064], ["Si", 0.375, 0.125, 0.2064], ["Si", 0.125, 0.875, 0.2064], ["Si", 0.375, 0.625, 0.2064], ["Si", 0.625, 0.375, 0.2064], ["Si", 0.875, 0.125, 0.2064], ["Si", 0.625, 0.875, 0.2064], ["Si", 0.875, 0.625, 0.2064], ["Si", 0.0, 0.25, 0.1651], ["Si", 0.25, 0.0, 0.1651], ["Si", 0.0, 0.75, 0.1651], ["Si", 0.25, 0.5, 0.1651], ["Si", 0.5, 0.25, 0.1651], ["Si", 0.75, 0.0, 0.1651], ["Si", 0.5, 0.75, 0.1651], ["Si", 0.75, 0.5, 0.1651], ["Si", 0.125, 0.125, 0.1238], ["Si", 0.375, 0.375, 0.1238], ["Si", 0.125, 0.625, 0.1238], ["Si", 0.375, 0.875, 0.1238], ["Si", 0.625, 0.125, 0.1238], ["Si", 0.875, 0.375, 0.1238], ["Si", 0.625, 0.625, 0.1238], ["Si", 0.875, 0.875, 0.1238], ["Si", 0.0065, 0.995, 0.0858], ["Si", 0.2478, 0.2559, 0.0802], ["Si", 0.0018, 0.4999, 0.0827], ["Si", 0.255, 0.7474, 0.0833], ["Si", 0.5067, 0.9998, 0.0796], ["Si", 0.754, 0.2439, 0.0823], ["Si", 0.4957, 0.5025, 0.0813], ["Si", 0.7467, 0.7493, 0.0796], ["Si", 0.1337, 0.3945, 0.0374], ["Si", 0.3675, 0.1225, 0.0386], ["Si", 0.1237, 0.8681, 0.0445], ["Si", 0.3811, 0.6376, 0.0379], ["Si", 0.6282, 0.3789, 0.0422], ["Si", 0.8934, 0.1182, 0.0441], ["Si", 0.64, 0.8863, 0.0333], ["Si", 0.8683, 0.6108, 0.0404], ["Si", 0.9866, 0.2737, 0.0044], ["Si", 0.2535, 0.9743, 0.0], ["Si", 0.0034, 0.7349, 0.005], ["Si", 0.2337, 0.5535, 0.992], ["Si", 0.5317, 0.2241, 0.0061], ["Si", 0.8246, 0.9689, 0.9953], ["Si", 0.4804, 0.7886, 0.9959], ["Si", 0.7669, 0.4648, 0.9944], ["Al", 0.0566, 0.2077, 0.6449], ["N", 0.8391, 0.2932, 0.9006], ["N", 0.1823, 0.3276, 0.818], ["N", 0.9328, 0.3022, 0.6143], ["Al", 0.3173, 0.7263, 0.8444], ["N", 0.9985, 0.1775, 0.7572], ["N", 0.9658, 0.5128, 0.4711], ["N", 0.6835, 0.7449, 0.464], ["Al", 0.2972, 0.4184, 0.9024], ["N", 0.7526, 0.5316, 0.7683], ["Al", 0.151, 0.1954, 0.7817], ["N", 0.4563, 0.2455, 0.5066], ["Al", 0.6702, 0.8325, 0.6273], ["N", 0.1054, 0.9099, 0.5765], ["N", 0.1522, 0.9437, 0.737], ["N", 0.1113, 0.3362, 0.6848], ["Al", 0.4615, 0.1884, 0.7698], ["Al", 0.4184, 0.8646, 0.4799], ["Al", 0.7466, 0.8419, 0.7134], ["N", 0.2294, 0.2245, 0.4627], ["N", 0.3878, 0.101, 0.5872], ["Al", 0.2322, 0.1889, 0.8518], ["Al", 0.0163, 0.0556, 0.9375], ["Al", 0.8093, 0.6574, 0.5623], ["N", 0.7909, 0.6823, 0.6914], ["N", 0.9066, 0.8363, 0.9786], ["N", 0.644, 0.6185, 0.5445], ["Al", 0.098, 0.4562, 0.8445], ["Al", 0.9304, 0.8802, 0.5724], ["N", 0.6084, 0.2503, 0.8815], ["Al", 0.8029, 0.856, 0.489], ["Al", 0.0946, 0.5966, 0.9237], ["Al", 0.9283, 0.8145, 0.7815], ["Al", 0.8642, 0.1429, 0.7884], ["Al", 0.3412, 0.4088, 0.6231], ["N", 0.9769, 0.5415, 0.6412], ["Al", 0.5318, 0.563, 0.8455], ["N", 0.9473, 0.1225, 0.6802], ["Al", 0.4443, 0.7656, 0.7661], ["Al", 0.6301, 0.9514, 0.7789], ["Al", 0.4185, 0.8454, 0.6753], ["N", 0.0607, 0.2276, 0.9609], ["Al", 0.7601, 0.2107, 0.8563], ["N", 0.0564, 0.808, 0.6652], ["Al", 0.349, 0.115, 0.4873], ["Al", 0.8551, 0.6454, 0.8579], ["Al", 0.994, 0.0265, 0.7256], ["Al", 0.7748, 0.2107, 0.9511], ["N", 0.4463, 0.9832, 0.8976], ["N", 0.1522, 0.0656, 0.8199], ["Al", 0.927, 0.3994, 0.5087], ["N", 0.115, 0.4396, 0.8997], ["N", 0.1842, 0.4425, 0.5956], ["Al", 0.6783, 0.679, 0.784], ["N", 0.9426, 0.235, 0.5228], ["N", 0.3519, 0.8619, 0.807], ["N", 0.5409, 0.734, 0.6508], ["Al", 0.4427, 0.994, 0.8382], ["Al", 0.9685, 0.2765, 0.7119], ["N", 0.1045, 0.6404, 0.9774], ["Al", 0.8394, 0.0367, 0.6488], ["N", 0.4171, 0.6118, 0.5787], ["Al", 0.0983, 0.1431, 0.4895], ["N", 0.4087, 0.4399, 0.8516], ["Al", 0.5035, 0.486, 0.7551], ["Al", 0.639, 0.602, 0.6702], ["Al", 0.4266, 0.9354, 0.5847], ["N", 0.5137, 0.6173, 0.7914], ["N", 0.0929, 0.1727, 0.8887], ["N", 0.7149, 0.5163, 0.9471], ["N", 0.919, 0.5181, 0.5505], ["N", 0.407, 0.1584, 0.8242], ["N", 0.5255, 0.517, 0.7003], ["N", 0.7858, 0.2896, 0.8023], ["N", 0.2163, 0.0461, 0.5184], ["N", 0.2439, 0.7772, 0.8956], ["N", 0.7306, 0.2379, 0.4615], ["N", 0.1772, 0.0942, 0.631], ["N", 0.5558, 0.3253, 0.7503], ["Al", 0.8122, 0.4561, 0.8154], ["Al", 0.3082, 0.9152, 0.926], ["N", 0.5248, 0.735, 0.9485], ["N", 0.3248, 0.4601, 0.7469], ["Al", 0.2069, 0.8465, 0.5353], ["N", 0.9817, 0.0788, 0.4577], ["N", 0.576, 0.474, 0.4621], ["N", 0.4142, 0.019, 0.6824], ["N", 0.0694, 0.8118, 0.8168], ["N", 0.7086, 0.5253, 0.8578], ["Al", 0.6393, 0.6046, 0.4874], ["Al", 0.1348, 0.488, 0.6529], ["N", 0.8614, 0.9363, 0.7483], ["Al", 0.2593, 0.5523, 0.5546], ["N", 0.7037, 0.954, 0.6704], ["N", 0.3258, 0.7544, 0.4554], ["Al", 0.7642, 0.9021, 0.849], ["Al", 0.2049, 0.1806, 0.9341], ["Al", 0.7257, 0.3648, 0.7515], ["Al", 0.7141, 0.4124, 0.9013], ["N", 0.9971, 0.9361, 0.8957], ["Al", 0.8698, 0.5734, 0.7282], ["N", 0.3045, 0.537, 0.943], ["Al", 0.5893, 0.3096, 0.4778], ["N", 0.3247, 0.8436, 0.6261], ["N", 0.4502, 0.0112, 0.4582], ["Al", 0.0169, 0.0545, 0.8561], ["Al", 0.6713, 0.6714, 0.9332], ["Al", 0.5169, 0.3427, 0.6929], ["N", 0.1591, 0.6834, 0.527], ["N", 0.7635, 0.0025, 0.5121], ["O", 0.6119, 0.2233, 0.668], ["Al", 0.4922, 0.2204, 0.5612], ["N", 0.6711, 0.1957, 0.5751], ["N", 0.8647, 0.8694, 0.4344], ["Al", 0.5619, 0.5127, 0.583], ["Al", 0.7001, 0.0207, 0.5623], ["Al", 0.3777, 0.6791, 0.6267], ["N", 0.8473, 0.063, 0.838], ["N", 0.3583, 0.8749, 0.9794], ["N", 0.3679, 0.2944, 0.6667], ["Al", 0.849, 0.4261, 0.65], ["Al", 0.129, 0.7817, 0.7148], ["N", 0.8555, 0.03, 0.5934], ["N", 0.3414, 0.2444, 0.905], ["N", 0.3887, 0.8475, 0.5353], ["Al", 0.2055, 0.0637, 0.5744], ["N", 0.9592, 0.5334, 0.8261], ["Al", 0.5564, 0.8421, 0.8893], ["Al", 0.1885, 0.9194, 0.795], ["Al", 0.3603, 0.5818, 0.706], ["N", 0.8487, 0.3324, 0.9858], ["N", 0.8043, 0.7606, 0.8168], ["Al", 0.0095, 0.4474, 0.5913], ["N", 0.7305, 0.8034, 0.8997], ["Al", 0.073, 0.6439, 0.7989], ["N", 0.2141, 0.5911, 0.8244], ["N", 0.6881, 0.4694, 0.6293], ["N", 0.8455, 0.3947, 0.7082], ["N", 0.8447, 0.0574, 0.9523], ["N", 0.9711, 0.6885, 0.8982], ["Al", 0.998, 0.6361, 0.5137], ["Al", 0.3839, 0.6733, 0.922], ["Al", 0.0823, 0.8049, 0.875], ["N", 0.5721, 0.0748, 0.7495], ["Al", 0.464, 0.283, 0.8565], ["N", 0.1931, 0.0199, 0.9521], ["Al", 0.2646, 0.3236, 0.7119], ["N", 0.826, 0.7648, 0.6076], ["Al", 0.8419, 0.1305, 0.487], ["Al", 0.1562, 0.8933, 0.6297], ["N", 0.0102, 0.6802, 0.7473], ["Al", 0.2958, 0.4548, 0.8038], ["Al", 0.288, 0.0366, 0.7204], ["N", 0.604, 0.9356, 0.8344], ["Al", 0.2384, 0.6245, 0.4795], ["N", 0.3396, 0.7505, 0.7189], ["Al", 0.9235, 0.7043, 0.6504], ["Al", 0.6311, 0.3024, 0.6184], ["N", 0.2929, 0.5556, 0.6565], ["Al", 0.3447, 0.1345, 0.6421], ["N", 0.8948, 0.7681, 0.5273], ["N", 0.383, 0.3669, 0.4276], ["Al", 0.8616, 0.1991, 0.574], ["N", 0.2917, 0.4895, 0.5058], ["N", 0.5918, 0.8913, 0.5812], ["N", 0.1448, 0.6255, 0.4305], ["N", 0.6157, 0.8074, 0.7507], ["Al", 0.8905, 0.8296, 0.9228], ["Al", 0.3375, 0.3545, 0.4827], ["N", 0.4678, 0.6956, 0.8725], ["Al", 0.5076, 0.1441, 0.9165], ["Al", 0.5161, 0.741, 0.5552], ["Al", 0.0081, 0.3061, 0.9125], ["Al", 0.5826, 0.0679, 0.6935], ["N", 0.4843, 0.3628, 0.5934], ["N", 0.2888, 0.185, 0.7456], ["N", 0.5995, 0.1824, 0.9627]]}, "definitions": "The barrier for holes is the channel's valence edge less the insulator's, and that for electrons is the insulator's conduction edge less the channel's. By our own rule, the glass's valence edge passes over one filled level for every 20 anions, which in oxides usually puts it 0.2 to 0.7 eV under the highest, and with nitrogen can put it further. Its conduction edge passes over up to as many empty levels that are spread over fewer than ten atoms.", "run_times": ["r²SCAN and HSE06 on the channel's crystal in our DFT code (8 atoms): 26 s on 16 vCPUs (Intel Xeon).", "melt, quench and vibrations of the glass with PET-MAD, 6 runs (142 atoms): 3,089 to 3,964 s each on 4 vCPUs (AMD EPYC).", "r²SCAN relaxation of the glass in our DFT code, 6 runs (142 atoms): 77 to 174 s each on 16 vCPUs (AMD EPYC, Intel Xeon).", "levels of the glass in our DFT code, once with HSE06 and twice with dielectric-dependent PBE0, 6 runs (142 atoms): 147 to 551 s each on 16 vCPUs (AMD EPYC, Intel Xeon).", "melt and quench of the insulator on the channel with PET-MAD, 10 runs (265 atoms): 791 to 3,339 s each on 16 vCPUs (AMD EPYC, Intel Xeon).", "r²SCAN relaxation of the stack in our DFT code, 10 runs (265 atoms): 75 to 267 s each on 16 vCPUs (AMD EPYC, Intel Xeon)."]}